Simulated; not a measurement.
{"property": "formation energy and charge levels of a defect in a 2D semiconductor or insulator", "host": "monolayer InSe (GaSe type)", "formula": "InSe", "defect": "Bi on a site of In beside an adatom of H", "symbol": "Bi_In–H_ad", "series": ["Atoms on a site of In, beside an adatom of H, in monolayer InSe, with what is put in changing", "Monolayers with Bi on the site of a cation beside H as an adatom, with the host changing"], "method": "Plane-wave PAW DFT in our DFT code, on a free-standing monolayer that repeats only in its plane, with no symmetry and no vibrations. r²SCAN+rVV10 made 110 rough relaxations in a cell of 36 sites at one k-point, from different sites, remade bonds, random moves and net spins, and from the lowest neutral shapes among 120 relaxations in a learned potential. The search had no starts from the learned potential PET-MAD. In 3,051 other cases its starts gave a neutral form over 0.1 eV (4% of a typical gap) below the other first starts' in 1.0%, and such a form of another defect in 2.4%. That test covered only neutral states. r²SCAN+rVV10 relaxed the lowest few at each charge in the main cell of 144 sites at Γ, and HSE06, which has no dispersion here, relaxed the lowest few of those, and each charge's shape at the next. r²SCAN+rVV10 also tried HSE06's lowest. rev-vdW-DF2 relaxed only r²SCAN+rVV10's lowest, or failing that HSE06's. Each of these three functionals has its own lattice, which is held. Forces were brought under 0.025 eV/Å. The charges from −2 to +2 were tried. The screened hybrid is a single point on HSE06's structure. It is r²SCAN with a share of exact exchange that follows the sheet's calculated screening, from 14% at short range to 100% at long range. Spin–orbit coupling is only in the values that name it, which are single points with any moment along the normal. Each listed charge's lowest state in the main cell was tested by our DFT code's search for lower electronic states. A charged cell is corrected to a lone defect by our own form of the dielectric-slab correction (after Komsa and others, Phys. Rev. X 4, 031044), with r²SCAN+rVV10's static polarisabilities and the far atoms' potentials.", "lab_check_and_known_error": "This kind missed its lab check for levels, sites and ionisation energies, and passed it for the type of doping. The levels were measured by tunnelling in Mo and W dichalcogenides on substrates, while these sheets are free, and are themselves uncertain by 0.1 to 0.35 eV. With spin–orbit shifts added, HSE06's one-electron levels missed 21 measured depths by 0.30 eV on average (14% of the gap, against a mark of 10%), mostly by being shallower, and ordered 87% of clearly different pairs rightly. Its charge transition levels missed 12 by 0.29 eV (15%), the screened hybrid's by 0.27 (14%), and both ordered only 55% rightly. HSE06 had the measured type of doping in 24 of 26 cases, and the site, shape or spin in 10 of 14, some of them measured on thicker crystals, and two hosts' ionisation energies missed by 3% on average. Before doubtful measurements were set aside those were 25 of 29, 10 of 15 and, for three hosts, 6%. No formation energy was checked against a measurement. In r²SCAN+rVV10, and mostly in Mo and W dichalcogenides, a cell about twice as large moved formation energies and levels by 0.02 eV on average (under 1% of the mean energy or gap), though a shallow carrier's can move by 0.2. In that functional VASP repeated 49 formation energies to 0.02 eV on average (0.7% of their mean size), and 99 levels to under 0.01 eV (0.3% of the gap). In 59 cases from across this kind, a search with three times the starts found an HSE06 state that was over 0.1 eV lower (4% of a typical gap) at 10 of 195 charges, by up to 0.85 eV, though at none in a Mo or W dichalcogenide.", "definitions": "A defect counts as named while its guests stay near their sites and no other atom leaves its own by most of a bond. Other defects of the same atoms, such as swaps, weren't searched in full. Charge transition levels are thermodynamic, between the lowest shapes and spins found at each charge, and include the weakly screened energy of charging a sheet in vacuum. Of the band gaps, only the screened hybrid's and G₀W₀'s have that energy too, so a level just beyond another method's edge (a negative depth) can be inside a free sheet's gap. The screened hybrid's depths can be a few tenths of an eV too large, as its gap is mostly wider than G₀W₀'s and lacks spin–orbit coupling. A substrate or a dielectric would narrow the gap, and make donors and acceptors shallower. A carrier spreads over the cell if its mean weight on the outer half of the atoms is over 60% of that on all. A charge that is only such a carrier isn't counted, and a method that doesn't hold a charge has no value for its levels. A defect that is positive at mid-gap acts as a donor, and one that is negative as an acceptor, while a neutral one may still be a deep trap. There two charges are given where a level lies within 0.1 eV, and a neutral defect's spread carrier counts as given up. The screening length is 2π times the in-plane polarisability. One-electron levels are Kohn–Sham eigenvalues above that method's valence band, aligned by the far atoms with no charge correction. They're among the ten bands on either side of the last filled one, less those that spread over the cell. Without spin or spin–orbit coupling each holds two electrons. HSE06's solid reservoirs have r²SCAN+rVV10's cells, which are scaled to its own minimum unless they hold layers, chains or molecules. In a limit that is rich in one of the host's elements, the monolayer sets the other's, and no further compound is considered. A method in which the monolayer is unstable against its elements has no such limits. Heights count from the bent sheet, and nearest atoms are in Å from the defect's middle, with z along the normal. Moments are Hirshfeld's. A small v is a vacancy.", "notes": ["In r²SCAN+rVV10 the level to the charge +2 lies well inside the valence band, and isn't listed.", "In r²SCAN+rVV10 the level to the charge -2 lies well inside the conduction band, and isn't listed."], "host_values": {"lattice_constants_Å": {"HSE06": [4.039], "r²SCAN+rVV10": [4.007], "rev-vdW-DF2": [4.049]}, "bonds_in_HSE06_Å": {"In–Se": [2.65], "In–In": [2.8]}, "band_gap_eV": {"HSE06": 2.27, "screened hybrid": 3.18, "r²SCAN+rVV10": 2.07, "rev-vdW-DF2": 1.46, "r²SCAN+rVV10 with spin–orbit coupling": 2.05, "G₀W₀ from r²SCAN, on HSE06's structure": 3.02}, "valence_band_from_the_vacuum_eV": {"HSE06": -6.43, "screened hybrid": -6.95, "r²SCAN+rVV10": -6.27, "rev-vdW-DF2": -6.16, "r²SCAN+rVV10 with spin–orbit coupling": -6.24}, "static_screening_length_in_r²SCAN+rVV10_Å": 40.1, "carriers_trapped_by_the_perfect_sheet": {"about": "In the same cells and methods, the sheet with no defect was searched for a pair of holes or of electrons that traps itself, from joined atoms and broken bonds, and in HSE06 for a single carrier, from a few distortions. A positive depth means that they are lower trapped than in the band, and a negative one that the state is metastable. No barrier to trapping was calculated, and none of this was checked against a measurement.", "states": [{"carriers": "a hole", "structure_in_HSE06": "No bond is made or broken. The largest moment is 0.09 μB, on Se.", "transition": "(+1/0)", "above_the_valence_band_eV": {"HSE06": -0.24, "screened hybrid": 0.2}}, {"carriers": "two holes", "structure_in_HSE06": "One In lies 1.09 Å outwards from a site of In, with 3 Se at 2.52 Å. One In lies 1.09 Å outwards from a site of In, with 3 Se at 2.52 Å. Those two sites are 2.80 Å apart, one above the other.", "transition": "(+2/0)", "above_the_valence_band_eV": {"HSE06": -0.41, "screened hybrid": -0.05, "r²SCAN+rVV10": -0.74}}]}, "formation_energy_eV_per_formula_unit": {"HSE06": -1.29, "r²SCAN+rVV10": -1.2, "rev-vdW-DF2": -0.89}}, "formation_energy_when_neutral_eV": {"from solid Bi (R-3m), H₂ gas and solid In (I4/mmm)": {"HSE06": 2.67, "r²SCAN+rVV10": 2.65, "rev-vdW-DF2": 2.39}, "on the two limits": "They are lower bounds, since a guest's own compounds with the host's elements may form first, which can raise them by several eV.", "In-rich, with Bi from solid Bi (R-3m) and H from H₂ gas": {"HSE06": 2.67, "r²SCAN+rVV10": 2.65, "rev-vdW-DF2": 2.39}, "Se-rich, with Bi from solid Bi (R-3m) and H from H₂ gas": {"HSE06": 1.38, "r²SCAN+rVV10": 1.45, "rev-vdW-DF2": 1.5}}, "energy_to_part_it_into_its_two_neutral_defects_eV": {"HSE06": 0.77, "r²SCAN+rVV10": 0.86, "rev-vdW-DF2": 0.51}, "charge_with_the_Fermi_level_at_mid_gap": {"HSE06": "+1", "screened hybrid": "+1", "r²SCAN+rVV10": "+1", "rev-vdW-DF2": "+1"}, "charges_stable_within_the_gap": {"HSE06": [1, 0, -1], "screened hybrid": [1, 0, -1]}, "charge_transition_levels": [{"transition": "(+1/0)", "from_the_vacuum_eV": {"HSE06": -4.96, "screened hybrid": -5.07, "r²SCAN+rVV10": -5.0, "rev-vdW-DF2": -5.0, "r²SCAN+rVV10 with spin–orbit coupling": -5.12}, "above_the_valence_band_eV": {"HSE06": 1.48, "screened hybrid": 1.88, "r²SCAN+rVV10": 1.27, "rev-vdW-DF2": 1.16, "r²SCAN+rVV10 with spin–orbit coupling": 1.12}, "below_the_conduction_band_eV": {"HSE06": 0.79, "screened hybrid": 1.3, "r²SCAN+rVV10": 0.8, "rev-vdW-DF2": 0.31, "r²SCAN+rVV10 with spin–orbit coupling": 0.93}}, {"transition": "(0/-1)", "caution": "Some of these results are doubtful; see the notes after them.", "from_the_vacuum_eV": {"HSE06": -4.67, "screened hybrid": -4.68, "r²SCAN+rVV10": -4.59, "rev-vdW-DF2": -4.93, "r²SCAN+rVV10 with spin–orbit coupling": -4.46}, "above_the_valence_band_eV": {"HSE06": 1.77, "screened hybrid": 2.26, "r²SCAN+rVV10": 1.68, "rev-vdW-DF2": 1.23, "r²SCAN+rVV10 with spin–orbit coupling": 1.79}, "below_the_conduction_band_eV": {"HSE06": 0.5, "screened hybrid": 0.92, "r²SCAN+rVV10": 0.39, "rev-vdW-DF2": 0.23, "r²SCAN+rVV10 with spin–orbit coupling": 0.26}, "notes_on_the_results": {"caution": ["At the charge -1 the same atoms were 0.2 eV lower as another defect, in r²SCAN+rVV10's rough search, which isn't counted."]}}], "agreement_of_the_methods": "HSE06, r²SCAN+rVV10 and rev-vdW-DF2 agree on the sign of the formation energy from the elements, and span 0.28 eV, or 10% of the largest. HSE06, screened hybrid, r²SCAN+rVV10 and rev-vdW-DF2 agree on its charge at mid-gap. From the vacuum, the 4 functionals' (+1/0) levels span 0.11 eV, or 5% of HSE06's gap. From the vacuum, the 4 functionals' (0/-1) levels span 0.34 eV, or 15% of HSE06's gap.", "states": [{"charge": 1, "method": "HSE06", "net_spin_μB": 0, "structure": "One In lies 2.10 Å outwards from a site of In, with 1 H at 1.70 Å and 3 Se at 2.64 Å. One Bi lies 0.54 Å inwards and 0.05 Å sideways from a site of In, with 3 Se at 2.73 (×2) and 2.75 Å. One H lies 2.52 Å beyond the sheet's outer plane of atoms, leaning from its nearest atom, with 1 In at 1.70 Å. The two sites are 2.80 Å apart, one above the other. The Bi and the H are 6.03 Å apart.", "Bader_charges_e": ["In +1.17", "Bi +1.08", "H -0.26"], "one_electron_levels_in_the_gap_eV": {"HSE06": [], "r²SCAN+rVV10 with spin–orbit coupling": ["1.64 (×2): empty"]}, "charge_correction_eV": 0.7, "nearest_atoms": ["In 0.08 -0.05 -3.44", "Bi 0.06 -0.04 0.92", "H -0.25 0.15 -5.10", "Se 0.16 2.04 -1.82", "Se -1.68 -1.15 -1.83", "Se 2.04 -1.18 2.46", "Se 0.10 2.20 2.48", "Se -1.85 -1.19 2.48", "Se 2.31 -1.34 -2.91", "In 2.09 -3.59 -1.52", "In 4.15 -0.02 -1.52", "In 2.10 -3.59 1.29", "In 4.16 -0.02 1.29"], "next_states_found": [{"higher_by_eV": {"HSE06": 0.09}, "net_spin_μB": 0, "structure": "One Se lies 0.69 Å outwards and 0.86 Å sideways from a site of Se, with 1 H at 1.47 Å and 2 In at 2.73 Å. One Bi lies 0.14 Å inwards and 0.17 Å sideways from a site of In, with 2 Se at 2.69 Å and 1 In at 2.92 Å. One H lies 0.83 Å outwards and 0.60 Å sideways from a site of Se, with 1 Se at 1.47 Å. The two sites are 2.65 Å apart. The sheet bends by 0.2 Å across the cell. The Bi and the H are 2.78 Å apart."}]}, {"charge": 0, "method": "HSE06", "net_spin_μB": 1, "structure": "One In lies 2.10 Å outwards from a site of In, with 1 H at 1.71 Å and 3 Se at 2.61 and 2.65 (×2) Å. One Bi lies 0.84 Å inwards and 0.55 Å sideways from a site of In, with 2 Se at 2.81 Å. From it, that site's other neighbours are 1 Se at 3.28 Å. One H lies 2.52 Å beyond the sheet's outer plane of atoms, leaning from its nearest atom, with 1 In at 1.71 Å. The two sites are 2.80 Å apart, one above the other. The Bi and the H are 5.74 Å apart.", "largest_moments_μB": ["Bi 0.52", "Se 0.17"], "Bader_charges_e": ["In +1.17", "Bi +0.80", "H -0.29"], "one_electron_levels_in_the_gap_eV": {"HSE06": ["0.05: up, filled, 67% on Se, 32% on In", "1.08: up, filled, 43% on Bi, 42% on Se, 14% on In", "0.10: down, filled, 69% on Se, 28% on In"], "r²SCAN+rVV10 with spin–orbit coupling": ["0.07: filled", "0.11: filled", "1.03: filled", "1.71: empty"]}, "nearest_atoms": ["In 0.23 -0.13 -3.41", "Bi -0.28 0.16 0.67", "H -0.15 0.09 -5.07", "Se 0.26 2.04 -1.89", "Se -1.64 -1.24 -1.89", "Se 2.07 -1.20 2.51", "Se 0.22 2.19 2.55", "Se -1.78 -1.29 2.55", "Se 2.45 -1.41 -2.94", "In -1.87 3.43 1.54", "In -3.91 -0.09 1.55", "In 2.19 -3.51 1.37", "In 4.13 -0.14 1.37", "In 2.19 -3.61 -1.44", "In 4.22 -0.09 -1.44"], "next_states_found": [{"higher_by_eV": {"HSE06": 0.07}, "net_spin_μB": 1, "structure": "One Se lies 0.74 Å outwards and 0.86 Å sideways from a site of Se, with 1 H at 1.47 Å and 2 In at 2.72 and 2.77 Å. One Bi lies 0.25 Å inwards and 0.46 Å sideways from a site of In, with 2 Se at 2.70 and 3.15 Å and 1 In at 2.87 Å. One H lies 0.88 Å outwards and 0.62 Å sideways from a site of Se, with 1 Se at 1.47 Å. The two sites are 2.65 Å apart. The sheet bends by 0.2 Å across the cell. The Bi and the H are 2.80 Å apart."}, {"higher_by_eV": {"HSE06": 0.23}, "net_spin_μB": 1, "structure": "One Bi lies 1.09 Å outwards from a site of In, with 1 H at 1.79 Å and 3 Se at 2.83 Å. From it, that site's other neighbours are 1 In at 4.00 Å. One H lies 1.63 Å beyond the sheet's outer plane of atoms, in line with a site of In along the normal, with 1 Bi at 1.79 Å. The Bi and the H are 1.79 Å apart."}]}, {"charge": -1, "method": "HSE06", "net_spin_μB": 0, "structure": "One Bi lies 1.29 Å outwards from a site of In, with 1 H at 1.82 Å and 3 Se at 2.84 Å. From it, that site's other neighbours are 1 In at 3.70 Å. One H lies 1.86 Å beyond the sheet's outer plane of atoms, in line with a site of In along the normal, with 1 Bi at 1.82 Å. The Bi and the H are 1.83 Å apart.", "Bader_charges_e": ["Bi +1.05", "H -0.30"], "one_electron_levels_in_the_gap_eV": {"HSE06": ["0.01: filled, 67% on Se, 32% on In", "0.06 (×2): filled, 66% on Se, 34% on In", "0.16: filled, 76% on Se, 17% on In, 7% on Bi", "0.74: filled, 45% on Se, 43% on In, 6% on Bi, 6% on H"], "r²SCAN+rVV10 with spin–orbit coupling": ["0.02 (×2): filled", "0.06 (×4): filled", "0.23 (×2): filled", "0.77 (×2): filled"]}, "charge_correction_eV": 0.69, "nearest_atoms": ["Bi 0.00 0.00 2.81", "H 0.00 0.00 4.64", "In 0.00 0.00 -0.89", "Se 2.45 -1.42 3.03", "Se -2.45 -1.42 3.03", "Se 0.00 2.83 3.02", "In -4.04 -0.04 1.44", "In 4.04 -0.04 1.44", "In -2.06 -3.48 1.44", "In 1.99 3.53 1.44", "In 2.06 -3.49 1.44", "In -1.99 3.53 1.44"], "next_states_found": [{"higher_by_eV": {"HSE06": 0.11}, "net_spin_μB": 0, "structure": "One Se lies 1.21 Å outwards and 0.81 Å sideways from a site of Se, with 1 H at 1.47 Å and 1 In at 2.64 Å. From it, that site's other neighbours are 1 In at 3.83 Å. One Bi lies 0.23 Å outwards and 0.79 Å sideways from a site of In, with 1 Se at 2.75 Å and 2 In at 2.98 and 3.03 Å. From it, that site's other neighbours are 1 Se at 3.46 Å. One H lies 1.55 Å beyond the sheet's outer plane of atoms, leaning from its nearest atom, with 1 Se at 1.47 Å. The two sites are 2.64 Å apart. The sheet bends by 0.3 Å across the cell. The Bi and the H are 3.43 Å apart."}]}], "lowest_neutral_shapes_of_the_search": [{"method": "r²SCAN+rVV10, roughly, in the small cell", "above_the_lowest_eV": 0.0, "net_spin_μB": 1, "structure": "One In lies 2.18 Å outwards from a site of In, with 1 H at 1.71 Å and 3 Se at 2.62 (×2) and 2.65 Å. One Bi lies 0.89 Å inwards and 0.50 Å sideways from a site of In, with 2 Se at 2.81 Å. From it, that site's other neighbours are 1 Se at 3.27 Å. One H lies 2.59 Å beyond the sheet's outer plane of atoms, leaning from its nearest atom, with 1 In at 1.71 Å. The two sites are 2.78 Å apart, one above the other. The Bi and the H are 5.75 Å apart."}, {"method": "r²SCAN+rVV10, roughly, in the small cell", "above_the_lowest_eV": 0.09, "net_spin_μB": 1, "structure": "One Se lies 0.94 Å outwards and 0.87 Å sideways from a site of Se, with 1 H at 1.47 Å and 2 In at 2.71 and 2.91 Å. One Bi lies 0.09 Å inwards and 0.48 Å sideways from a site of In, with 2 Se at 2.72 and 3.07 Å and 2 In at 2.90 and 3.28 Å. One H lies 1.12 Å outwards and 0.70 Å sideways from a site of Se, with 1 Se at 1.47 Å. The two sites are 2.64 Å apart. The Bi and the H are 2.87 Å apart."}, {"method": "r²SCAN+rVV10, roughly, in the small cell", "above_the_lowest_eV": 0.11, "net_spin_μB": 1, "structure": "One In lies 2.18 Å outwards from a site of In, with 1 H at 1.71 Å and 3 Se at 2.62 (×2) and 2.63 Å. One Bi lies 0.87 Å inwards and 0.46 Å sideways from a site of In, with 3 Se at 2.72, 2.82 and 3.21 Å. From it, that site's other neighbours are 1 Se at 3.29 Å. One H lies 2.61 Å beyond the sheet's outer plane of atoms, in line with a site of In along the normal, with 1 In at 1.71 Å. The two sites are 2.78 Å apart, one above the other. The Bi and the H are 5.79 Å apart."}, {"method": "r²SCAN+rVV10, roughly, in the small cell", "above_the_lowest_eV": 0.25, "net_spin_μB": 1, "structure": "One Se lies 0.79 Å outwards and 0.76 Å sideways from a site of Se, with 1 H at 1.47 Å and 2 In at 2.75 Å. One Bi lies on a site of In, with 2 Se at 2.81 and 2.85 Å and 1 In at 2.92 Å. One H lies 0.91 Å outwards and 0.71 Å sideways from a site of Se, with 1 Se at 1.47 Å. The two sites are 2.65 Å apart. The Bi and the H are 2.77 Å apart."}], "run_times": ["r²SCAN+rVV10 single point in our DFT code (36 atoms): 12 s on 4 vCPUs (AMD EPYC).", "r²SCAN+rVV10 rough relaxations of the search, up to eight in turn, in our DFT code, 19 runs (37 atoms): 128 to 5,131 s each on 4 vCPUs (AMD EPYC 9755).", "relaxations with a learned potential, and not DFT (37 atoms): 6 s on one shared H100.", "r²SCAN+rVV10 single point in our DFT code, 4 runs (144 to 145 atoms): 93 to 372 s each on 16 vCPUs (AMD EPYC, AMD EPYC 9755).", "r²SCAN+rVV10 relaxation in our DFT code, in which at least one calculation stopped for want of memory, 11 runs (145 atoms): 213 to 630 s each on 16 vCPUs (AMD EPYC 9755).", "r²SCAN+rVV10 relaxation in our DFT code, 11 runs (145 atoms): 25 to 93 s each on one H100.", "r²SCAN+rVV10 relaxation in our DFT code, 5 runs (145 atoms): 379 to 713 s each on 16 vCPUs (AMD EPYC 9755, Intel Xeon 6975P-C).", "HSE06 single point in our DFT code (144 atoms): 19 s on one H100.", "HSE06 relaxation in our DFT code, 12 runs (145 atoms): 19 to 50 s each on one H100.", "r²SCAN+rVV10 search for a lower electronic state in our DFT code, in which at least one calculation stopped for want of memory, 4 runs (145 atoms): 233 to 1,062 s each on 16 vCPUs (AMD EPYC 9755).", "r²SCAN+rVV10 search for a lower electronic state in our DFT code, 4 runs (145 atoms): 22 to 36 s each on one H100.", "HSE06 search for a lower electronic state in our DFT code, 6 runs (145 atoms): 70 to 90 s each on one H100.", "screened hybrid single point in our DFT code (144 atoms): 60 s on one H200.", "screened hybrid single point with a search for a lower electronic state in our DFT code, 3 runs (145 atoms): 104 to 233 s each on one H100.", "rev-vdW-DF2 single point in our DFT code (144 atoms): 96 s on 16 vCPUs (AMD EPYC).", "rev-vdW-DF2 relaxation with a search for a lower electronic state in our DFT code, 3 runs (145 atoms): 326 to 1,288 s each on 16 vCPUs (AMD EPYC 9755).", "r²SCAN+rVV10 spin–orbit single point in our DFT code (144 atoms): 19 s on one H200.", "r²SCAN+rVV10 spin–orbit single point with a search for a lower electronic state in our DFT code, 3 runs (145 atoms): 21 to 74 s each on one H100.", "r²SCAN+rVV10 single point in our DFT code, in which at least one calculation stopped for want of memory (145 atoms): 299 s on 16 vCPUs (AMD EPYC 9755).", "r²SCAN+rVV10 single point in our DFT code (145 atoms): 17 s on one H100."]}